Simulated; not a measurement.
{"formula": "ErPN2", "space_group": "P2_1/m", "property": "Bader charges", "method": {"name": "r²SCAN, with Bader's analysis of the density", "program": "our DFT code", "known_error": "In our tests on ten compounds of lanthanides with 4f in the core, our DFT code's charge on the lanthanide was 0.03 to 0.08 e higher than VASP's, and no other element's differed by more."}, "notes": ["A Bader charge is not an oxidation state: in a salt it's usually smaller, and in an alloy it also counts how the atoms share the space.", "Our own script averages the atoms' charges, and gives any maximum of the density on a bond between two like atoms of a non-metal or metalloid to those atoms.", "The remaining notes are on the crystal's structure and ground state.", "Er is calculated as trivalent, with its 4f electrons held in the core, so their moment and levels are left out. Its PAW file is pslibrary's, regenerated with an added f projector that was set by agreement with VASP."], "caution": "The crystal's structure or ground state is in some doubt; see the notes after the results.", "structure": {"cell": {"a": 5.67, "b": 3.52, "c": 6.15, "beta": 112.87}, "sites": [["Er", "2e", 0.0572, 0.25, 0.2741], ["P", "2e", 0.4894, 0.25, 0.8812], ["N", "2e", 0.2071, 0.25, 0.6759], ["N", "2e", 0.7539, 0.25, 0.8417]], "relaxed_in": "r²SCAN", "starting_structure": "a calculated one from the Alexandria database"}, "values": {"mean_charges_e": {"Er": 2.1, "P": 1.99, "N": -2.05}, "mean_basin_volumes_Å3": {"Er": 13.6, "P": 8.9, "N": 17.0}}, "ground_state": {"method": "r²SCAN", "program": "our DFT code", "energy_above_hull_meV_per_atom": 120, "magnetic_order_without_4f_moments": "none"}, "notes_on_the_results": {"notes": ["The remaining notes are on the crystal's structure and ground state.", "In r²SCAN, a gap as narrow as this crystal's is often half the real one, or less."]}, "run_times": {"this_property": ["Our DFT code, r²SCAN single point with Bader charges (8 atoms, 336 k-points): 25 s on 4 vCPUs (Intel Xeon)."]}}